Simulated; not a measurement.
{"formula": "RbKCoO3", "space_group": "P2_1/m", "property": "magnetic ground state among collinear orders", "method": {"name": "r²SCAN+U (U = 2.3 eV on Co)", "program": "dft", "known_error": "On oxides and halides with a U in our tests, it told rightly whether a magnet has a net moment or is an antiferromagnet in 158 of 184, missed measured ordered moments by 0.3 μB on average, and gave an order to 10 of 11 that really have none. Its competing phases and elements may have used any of our builds. Put on one zero, their energies agreed within 0.13 meV per atom in nine of ten, but about one magnetic run in fifty ended in another state."}, "notes": ["The moments are spins alone, and a site's is that within a sphere whose radius is about 0.4 of its atom's shortest bond.", "A label such as O1 counts that element's sites, in the structure's order.", "In our tests on oxides, the gap in r²SCAN with a U missed measured ones by 0.5 eV on average, and was about as often too wide as too narrow."], "caution": "Some of these results are doubtful; see the notes after them.", "values": {"magnetic_order": "antiferromagnetic", "kind_of_order_is_decided_in_this_method": true, "net_moment_μB_per_formula_unit": 0.0, "site_moments_μB": {"Co": [2.12, -2.12], "O1": [0.48, -0.48]}, "list_of_orders": [{"order": "the ground state's order (spins opposed in all of the Co–Co pairs at 2.87 Å, none at 6.04 Å, all at 6.18 Å and none at 6.21 Å)", "energy_meV_per_magnetic_atom": -35}, {"order": "spins opposed in all of the Co–Co pairs at 2.87 Å, all at 6.04 Å, none at 6.18 Å and all at 6.21 Å", "energy_meV_per_magnetic_atom": -35}, {"order": "spins opposed in all of the Co–Co pairs at 2.87 Å, all at 6.04 Å, half at 6.18 Å and none at 6.21 Å", "energy_meV_per_magnetic_atom": -33}, {"order": "spins opposed in all of the Co–Co pairs at 2.87 Å, none at 6.04 Å, half at 6.18 Å and all at 6.21 Å", "energy_meV_per_magnetic_atom": -33}, {"order": "parallel spins", "energy_meV_per_magnetic_atom": 0}]}, "structure": {"cell": {"a": 6.035, "b": 5.337, "c": 6.212, "beta": 109.13}, "sites": [["Rb", "2e", 0.1857, 0.25, 0.0046], ["K", "2e", 0.5123, 0.25, 0.6858], ["Co", "2e", 0.9295, 0.25, 0.4219], ["O", "2e", 0.6967, 0.25, 0.1562], ["O", "4f", 0.1393, 0.0004, 0.3978]], "relaxed_in": "r²SCAN+U (U = 2.3 eV on Co)", "starting_structure": "a calculated one from the Alexandria database"}, "ground_state": {"method": "r²SCAN+U", "program": "dft", "energy_above_hull_meV_per_atom": 39}, "notes_on_the_results": {"notes": ["By their coarse meshes of k-points, the list's energies can be several meV off.", "Spins are opposed in all of the Co–Co pairs at 2.87 Å. The spins form alternating (010) layers, 2.7 Å apart.", "This is the lowest state found from 13 collinear starts. The list's distances and energies, per Co, are from rougher runs with fewer k-points, on the structure relaxed from parallel spins. With the two compared states relaxed and with the full k-points, this state lies 35 meV per Co below parallel spins. The list leaves out further states, from −17.3 up.", "The electrons with a U may settle in several states, and this is the lowest that a search found in this cell. A run that starts from free atoms' orbitals, with high parallel spins, ends instead in another insulating state with moments of 3.0 μB. That lies 60 meV per atom above the lowest state that a search of the orbitals finds, with both on a starting guess that a learned potential had relaxed and DFT hadn't."]}}